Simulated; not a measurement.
{"formula": "LaBiO2S", "space_group": "P2_1/m", "property": "orbital make-up of the electronic states", "method": {"name": "r²SCAN, with Löwdin's projections of the states", "program": "our DFT code", "known_error": "In our tests on 61 crystals, our DFT code and VASP agreed within 0.05 eV on a centre and 1 point on a share nine times in ten, but another choice of orbitals often changes a share by 10 to 60% of itself, and typically moves a centre by 0.1 eV, or by 0.3 for an early metal's d and 0.7 for a metal's p."}, "notes": ["Our DFT code projects the states on free atoms' orbitals, made orthogonal by Löwdin's method, and our own script averages over energy, so counts and shares are approximate.", "A shell's centre is the mean energy of the middle 80% of its filled states, over all its element's atoms, and its marks are the means around their 10% and 90% points. Its count includes its share of the bonds, so a formally empty shell has one too.", "What a shell has below the lowest energy that is counted, as in the 2s bands of N, O and F, is left out, so its count can be short.", "Energies are from the valence-band top, and states are counted down to −12 eV, or −17 for Bi 6s. A shell may have gaps between its marks, so its centre is a mean and needn't be a level. Weight in a distant band can pull a mark far out, and the centre too.", "The shares of the highest filled and the lowest empty state are means over any states that are degenerate with them. Those within 0.3 eV can differ, since a flatter band nearby can outweigh that state.", "The rest of the states lies in shells that aren't named, such as most elements' outer s, or in no orbital, as between the atoms. Most metals' empty p shells aren't projected on, so their neighbours' counts and shares take in part of that weight.", "The d shell of La is wide enough to take in part of the neighbours' states, so its weight in the filled states can be too high.", "The f shell of La is empty in the free atom, so its count is mixed in from other states, and its weight in the filled states depends much on the projection.", "r²SCAN puts the empty f levels of La too low, so their share of the lowest empty states can be too high.", "These states are calculated without spin–orbit coupling, which would split Bi 6p.", "The remaining notes are on the crystal's structure and ground state.", "Without spin–orbit coupling, the gap in r²SCAN of a compound of Pb, Bi or Po can be far wider than the real one, as it is in PbTe and Bi₂Te₃.", "With spin–orbit coupling a gap in r²SCAN is usually too narrow, so it needn't be nearer the real one than the gap without."], "structure": {"cell": {"a": 6.617, "b": 4.132, "c": 7.788, "beta": 106.93}, "sites": [["La", "2e", 0.2023, 0.25, 0.4309], ["Bi", "2e", 0.1867, 0.25, 0.919], ["O", "2e", 0.9801, 0.25, 0.1033], ["O", "2e", 0.9846, 0.25, 0.6383], ["S", "2e", 0.5616, 0.25, 0.2874]], "relaxed_in": "r²SCAN", "starting_structure": "a calculated one from the Alexandria database"}, "values": {"filled_shells": {"La 5d": {"electrons_per_atom": 1.3, "centre_eV": -2.71, "lower_mark_eV": -7.7, "upper_mark_eV": -0.7}, "La 4f": {"electrons_per_atom": 0.2, "centre_eV": -1.79, "lower_mark_eV": -4.3, "upper_mark_eV": -0.4}, "Bi 6s": {"electrons_per_atom": 1.8, "centre_eV": -8.79, "lower_mark_eV": -10.7, "upper_mark_eV": -1.6}, "Bi 6p": {"electrons_per_atom": 1.5, "centre_eV": -3.7, "lower_mark_eV": -5.8, "upper_mark_eV": -1.7}, "O 2p": {"electrons_per_atom": 4.9, "centre_eV": -2.93, "lower_mark_eV": -5.1, "upper_mark_eV": -1.4}, "S 3p": {"electrons_per_atom": 4.8, "centre_eV": -0.9, "lower_mark_eV": -2.4, "upper_mark_eV": -0.3}}, "shares_within_0.3_eV_of_the_valence_band_top_percent": {"S 3p": 65, "O 2p": 19, "Bi 6s": 7, "La 5d": 4, "La 4f": 3, "Bi 6p": 1, "the rest": 3}, "shares_within_0.3_eV_of_the_conduction_band_bottom_percent": {"Bi 6p": 49, "La 5d": 21, "La 4f": 6, "O 2p": 6, "S 3p": 3, "the rest": 15}, "shares_of_the_highest_filled_state_percent": {"S 3p": 57, "O 2p": 27, "Bi 6s": 10, "La 4f": 3, "La 5d": 1, "the rest": 2}, "shares_of_the_lowest_empty_state_percent": {"Bi 6p": 49, "La 5d": 22, "O 2p": 6, "La 4f": 5, "S 3p": 2, "the rest": 16}}, "ground_state": {"method": "r²SCAN", "program": "our DFT code", "energy_above_hull_meV_per_atom": 43, "magnetic_order": "none"}, "run_times": {"this_property": ["Our DFT code, r²SCAN single point with density of states (10 atoms, 96 k-points, 1,008-point k-mesh for the density of states): 25 s on 16 vCPUs (AMD EPYC)."]}}